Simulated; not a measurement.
{"formula": "Pb5SnSe6", "space_group": "C2/m", "property": "spin–orbit splittings at the band edges", "method": {"name": "r²SCAN with spin–orbit coupling", "program": "dft", "known_error": "In our tests on 11 semiconductors with no atom heavier than tellurium, r²SCAN's split-off energies were typically 5% under the measured ones (in Carrier and Wei, arXiv:cond-mat/0403409), while its gaps are usually too narrow, and its spin splittings have had only one test against measurement (Sakano et al., arXiv:1205.3005)."}, "notes": ["The bands, and so the gap, were made self-consistent with spin–orbit coupling, with no atom moved.", "The crystal has an inversion, which with time reversal keeps every level twofold, so no band's spins are split.", "The ground state's gap with the coupling is from another run, whose band edges were sought in another way.", "Coordinates of k are in the reciprocal axes of the conventional cell.", "The remaining notes are on the crystal's structure and ground state.", "The ground state's two gaps alone don't show whether spin–orbit coupling has inverted the bands.", "Without spin–orbit coupling, the gap in r²SCAN+rVV10 of a compound of Pb, Bi or Po can be far wider than the real one, as it is in PbTe and Bi₂Te₃.", "With spin–orbit coupling a gap in r²SCAN+rVV10 is usually too narrow, unless the bands are inverted, so it needn't be nearer the real one than the gap without."], "caution": "Some of these results are doubtful; see the notes after them.", "structure": {"cell": {"a": 7.492, "b": 12.977, "c": 7.49, "beta": 109.47}, "sites": [["Pb", "2a", 0, 0, 0], ["Pb", "4g", 0, 0.3321, 0], ["Pb", "4h", 0, 0.1663, 0.5], ["Sn", "2d", 0, 0.5, 0.5], ["Se", "4i", 0.2545, 0, 0.7486], ["Se", "8j", 0.2464, 0.3357, 0.7467]], "relaxed_in": "r²SCAN+rVV10", "starting_structure": "a calculated one from the Alexandria database"}, "values": {"r²SCAN_gap_without_the_coupling_eV": 0.33, "r²SCAN_gap_with_the_coupling_eV": 0.08, "valence_top_at": "zone-boundary point k = (0, 1, 0)", "conduction_bottom_at": "zone-boundary point k = (0.5, 0.5, −0.5)", "valence_spin_splitting_meV": 0, "valence_spin_splitting_coefficient_α_eV_Å": 0, "conduction_spin_splitting_meV": 0, "conduction_spin_splitting_coefficient_α_eV_Å": 0}, "ground_state": {"method": "r²SCAN+rVV10", "program": "dft", "energy_above_hull_meV_per_atom": 10, "magnetic_order": "none"}, "notes_on_the_results": {"notes": ["In so narrow a gap the coupling may have inverted the bands, which this calculation doesn't check.", "Without the coupling, neither edge is a threefold level that lies clear of the other bands, so no split-off energy is given."]}, "run_times": {"this_property": ["r²SCAN single point, 2 runs (12 atoms): 7 s (3×3×3 k-mesh) and 22 s (5×5×5 k-mesh) on 4 vCPUs (Intel Xeon).", "r²SCAN single point with band energies, 2 runs (12 atoms, 80 k-points): 6 s (bands at 45 k-points) and 31 s (bands at 136 k-points) on 16 vCPUs.", "r²SCAN+SOC single point with band energies (12 atoms, 60 k-points, with a search for the band edges over many further k-points): 34 s on 16 vCPUs (Intel Xeon).", "Together these used 21 vCPU-minutes."]}}